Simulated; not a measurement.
{"formula": "K3Mg2USe6", "space_group": "C2/m", "property": "refractive index and optical absorption", "method": {"name": "r²SCAN+rVV10 by independent particles, moved to HSE06's gap, without excitons, local fields, phonons or spin–orbit coupling", "program": "dft", "known_error": "We have no test on magnets, and in our tests on 54 other crystals with direct gaps over 1.2 eV, it missed the refractive index measured below the gap by 3% on average."}, "notes": ["In a magnet one shift for all transitions is crude, and those within an ion's own shell, which colour many such crystals, are missing. With uranium, spin–orbit coupling could lower the edge by anything from almost nothing to about 1.2 eV, and no value from this spectrum is corrected for that. If p, d or f levels of uranium form a band edge, spin–orbit coupling mixes them, which can brighten a weak or forbidden transition, though not one that parity forbids, and can shrink the spread between polarisations. r²SCAN+rVV10 misplaces the f levels of uranium, so the transitions from or to them are unreliable.", "Spin–orbit coupling, which is left out, splits a partly filled f shell, and may change the gap and this spectrum markedly.", "The onsets share the error of HSE06's gap. We have no test on such magnets, and in our tests on four magnetic dioxides of actinides HSE06 missed the measured gap by 0.3 eV on average.", "The remaining notes are on the crystal's structure and ground state.", "A partly filled 5f shell has several states in r²SCAN, and a calculation can end in one that is up to 0.1 eV per atom above the lowest, with another gap and another ranking of the magnetic orders.", "The ground state's moments on uranium are the spins alone, without the orbital moments that spin–orbit coupling brings. The real moments on uranium, and their order, may be quite different, or they may vanish.", "r²SCAN puts the filled 5f levels of uranium too high and the empty ones too low, so the real gap may be much wider than r²SCAN's.", "With spin–orbit coupling a gap in r²SCAN+rVV10 is usually too narrow, so it needn't be nearer the real one than the gap without.", "r²SCAN+rVV10 can choose the wrong magnetic order, or give one to a crystal that really has none."], "caution": "The crystal's structure or ground state is in some doubt; see the notes after the results.", "values": {"refractive_index_at_long_wavelengths": 2.32, "electronic_permittivity": 5.39, "refractive_index_at_589_nm": 2.55, "refractive_index_at_589_nm_by_polarisation": {"perpendicular to the ab plane": 2.38, "at 45° from a": 2.63, "at 45° from b": 2.63}, "birefringence_at_long_wavelengths": 0.141, "birefringence_at_589_nm": 0.245, "abbe_number": null, "onset_of_direct_absorption_at_1_per_μm_eV": 2.49, "onset_above_band_gap_eV": 0.25, "onset_of_direct_absorption_at_10_per_μm_eV": 2.77, "direct_absorption_at_589_nm_per_μm": 0, "efficiency_of_an_ideal_solar_cell_0.5_μm_thick_by_direct_absorption_percent": 12.0}, "structure": {"cell": {"a": 6.995, "b": 12.119, "c": 7.9, "beta": 107.14}, "sites": [["K", "2a", 0, 0, 0], ["K", "4g", 0, 0.3315, 0], ["Mg", "4h", 0, 0.1664, 0.5], ["U", "2d", 0, 0.5, 0.5], ["Se", "4i", 0.2353, 0, 0.7006], ["Se", "8j", 0.2326, 0.3341, 0.7]], "relaxed_in": "r²SCAN+rVV10", "starting_structure": "a calculated one from the Alexandria database"}, "ground_state": {"method": "r²SCAN+rVV10", "program": "dft", "energy_above_hull_meV_per_atom": 0, "magnetic_order": "antiferromagnetic"}, "notes_on_the_results": {"notes": ["Every transition is moved up by 0.80 eV, which makes the least direct gap 2.28 eV, as in HSE06. The band gap in HSE06 is 2.24 eV, and without phonons nothing is absorbed between the two.", "The transition across r²SCAN+rVV10's least direct gap is forbidden or nearly so: its Kane energy 2|p|²/m is under 0.01 eV. The first transition at that point whose mean Kane energy is 1 eV or more lies 2.69 eV higher.", "Some polarisation reaches 1 per μm at 2.45 eV, and at 2.67 eV all of them do, a spread of 0.22 eV. The first polarisation lies at 25° from a and the last nearly perpendicular to the ab plane, 88° apart.", "Up to 9 eV, the mean ε₂, smoothed by 0.1 eV, has peaks of 3.9 at 3.1 eV, 3.6 at 3.8 eV, 5.6 at 5.1 eV and 6.7 at 7.3 eV.", "The mean index rises by 0.4402 from 656 to 486 nm, for an Abbe number of 3.5, which doesn't count, since the crystal absorbs at or near those wavelengths.", "Sunlight (AM1.5G) offers 9.9 mA/cm² above the band gap of 2.24 eV, of which a film 500 nm thick on a mirror, with no reflection at its front, absorbs 6.7. With only the radiative loss of a perfect absorber with that gap, a film's efficiency would be 12.0%.", "The remaining notes are on the crystal's structure and ground state.", "The ground state's band edges weren't searched for again with spin–orbit coupling, so its gap with that may be too wide."]}, "run_times": {"this_property": ["HSE06 single point with band energies, 2 runs (24 atoms, 18 k-points, bands at 7 k-points, spin-polarised): 13 to 19 min each on 32 vCPUs.", "PBEsol+U single point, 2 runs (24 atoms, 6 k-points, spin-polarised): 36 s to 2.8 min each on 4 vCPUs (Intel Xeon).", "PBEsol+U search for the lowest filling of the orbitals (24 atoms, 6 k-points, spin-polarised, light settings): 6.6 min on 4 vCPUs (Intel Xeon).", "r²SCAN+rVV10 single point with independent-particle optics, 2 runs (24 atoms, 90 k-points, spin-polarised): 2.6 min (1 k-point for the optics, 61 empty bands) and 2.1 h (139 empty bands, k·p interpolation between the k-points) on 16 vCPUs (Intel Xeon).", "Together these used 53 vCPU-hours."]}}